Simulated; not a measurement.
{"formula": "RuRhInSn", "space_group": "Pmmm", "property": "optical response and colour of a metal", "method": {"name": "r²SCAN", "program": "dft", "known_error": "In our tests on 21 metals, its reflectance near 633 nm missed the measured one by 4 percentage points in the median, but by 19 to 28 in copper, TiN and AuAl₂, and in an earlier test by 38 in VN."}, "notes": ["The spectrum is that of independent particles, without local fields or spin–orbit coupling. The free electrons' damping isn't calculated, but taken as 0.1 eV. The transitions between bands are smeared by 0.1 eV, and their lifetimes, which would smooth peaks and dips, are left out.", "A reflectance is a flat surface's at normal incidence, and the colour is that of its mirror reflection in daylight. They and ε are means over polarisations. The film is free-standing and has that mean ε, and the sunlight is AM1.5G. The sphere is far smaller than the wavelength, and a value for a range is a mean over photon energy.", "The lowest plasmon is taken as the first energy at which ε₁ rises through zero with an ε₂ under 2, or under 5 if that zero is sharp. The strongest peak of energy loss can lie far higher. Over 8 eV ε₁ often grazes zero, so the plasmon can be many eV wide, and another zero could have counted. Its energy hasn't been tested against measurement."], "values": {"unscreened_plasma_energy_of_free_electrons_eV": 4.22, "least_unscreened_plasma_energy_over_polarisations_eV": 3.9, "polarisation_of_plasmon_and_onset": "along b", "lowest_plasmon_eV": 16.61, "interband_onset_eV": null, "reflectance_percent": {"450 nm": 43, "550 nm": 49, "633 nm": 50, "650 nm": 50}, "permittivity_at_633_nm": {"ε1": 2.5, "ε2": 19}, "interband_ε2": {"0.5 eV": 33, "0.75 eV": 28, "1 eV": 25, "1.25 eV": 21, "1.5 eV": 20, "2 eV": 18, "3 eV": 12, "5 eV": 7.5}, "colour_CIELAB": {"L*": 76, "a*": -1, "b*": 6, "C*": 6}, "sunlight_absorbed_by_an_opaque_piece_percent": 47, "daylight_through_a_10_nm_film_percent": 26, "width_of_hyperbolic_range_eV": 0.0, "absorption_of_a_small_sphere_in_water_um2_per_um3": {"400 to 700 nm": 16, "700 to 1350 nm": 6.0}, "mean_interband_ε2_from_800_to_2500_nm": 25}, "structure": {"cell": {"a": 3.241, "b": 4.485, "c": 4.537}, "sites": [["Ru", "1a", 0, 0, 0], ["Rh", "1g", 0, 0.5, 0.5], ["In", "1d", 0.5, 0, 0.5], ["Sn", "1f", 0.5, 0.5, 0]], "relaxed_in": "r²SCAN", "starting_structure": "a calculated one from the Alexandria database"}, "ground_state": {"method": "r²SCAN", "program": "dft", "energy_above_hull_meV_per_atom": 84, "magnetic_order": "none"}, "notes_on_the_results": {"notes": ["The free electrons' plasma energy is 4.22 eV (4.3 along a, 4.5 along b and 3.9 along c). The plasmon is given for light polarised along b, where the crystal conducts best. That polarisation's ε₁ first rises through zero at 1.25 eV, but with an ε₂ of 22 that is too damped to count as a plasmon. The lowest zero that is sharp, or has little loss, is the plasmon at 16.61 eV.", "Up to 8 eV, the mean ε₂ of the transitions between bands has a local peak of 13 at 6.1 eV. For light polarised along b, the ε₂ of the transitions between bands is already over 1 at 0.3 eV, the lowest energy that is looked at, so no onset is given. A clear window, in which it stays under 1 just above the plasmon, is looked for only where the plasmon lies under 5 eV.", "At 633 nm, depending on the polarisation, it reflects 53% along a, 51% along b and 48% along c, a contrast of 5 points.", "Between 0.5 and 5 eV, a small sphere of it in water absorbs with its most prominent peak at 3.72 eV, where its cross-section for each volume is 40 μm² per μm³ and ε is 0.46 + 7.4i for the polarisation that absorbs most. The sphere's plasmon needs ε₁ near −3.5 and a small ε₂.", "From 2.09 eV to 2.76 eV, ε₁ is negative for one polarisation and positive for another, and that is the widest of several such stretches. But to count as hyperbolic it has to be larger in size than ε₂ in both, and no such range is 0.05 eV wide. Within that stretch it comes nearest at 2.68 eV, where ε is −1.3 + 12i along a, 1.2 + 12i along b and 1.4 + 14i along c."]}, "run_times": {"this_property": ["r²SCAN single point with independent-particle optics (4 atoms, 882 k-points, 441-point k-mesh for the optics, 63 bands, k·p interpolation between the k-points): 35 s on 4 vCPUs (AMD EPYC)."]}}